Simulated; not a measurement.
{"formula": "Nb4Ru4Ir", "space_group": "I4/mmm", "property": "orbital make-up of the electronic states", "method": {"name": "r²SCAN, with Löwdin's projections of the states", "program": "our DFT code", "known_error": "In our tests on 61 crystals, our DFT code and VASP agreed within 0.05 eV on a centre and 1 point on a share nine times in ten, but another choice of orbitals often changes a share by 10 to 60% of itself, and typically moves a centre by 0.1 eV, or by 0.3 for an early metal's d and 0.7 for a metal's p."}, "notes": ["Our DFT code projects the states on free atoms' orbitals, made orthogonal by Löwdin's method, and our own script averages over energy, so counts and shares are approximate.", "A shell's centre is the mean energy of the middle 80% of its filled states, over all its element's atoms, and its marks are the means around their 10% and 90% points. Its count includes its share of the bonds, so a formally empty shell has one too.", "Energies are from the Fermi level, and states are counted down to −12 eV, or −17 for Nb 4d. A shell may have gaps between its marks, so its centre is a mean and needn't be a level. Weight in a distant band can pull a mark far out, and the centre too.", "Densities of states are of both spins, and are converged to about 5%, except beside narrow peaks and in dips. Those at the Fermi level are averaged over about 0.1 eV, so beside a steep edge they take in its tail.", "The rest of the states lies in shells that aren't named, such as most elements' outer s, or in no orbital, as between the atoms. Most metals' empty p shells aren't projected on, so their neighbours' counts and shares take in part of that weight.", "These states are calculated without spin–orbit coupling, which would split Ir 5d."], "structure": {"cell": {"a": 8.459, "c": 3.933}, "sites": [["Nb", "8i", 0.3106, 0, 0], ["Ru", "8h", 0.3359, 0.3359, 0], ["Ir", "2a", 0, 0, 0]], "relaxed_in": "r²SCAN", "starting_structure": "a calculated one from the Alexandria database"}, "values": {"filled_shells": {"Nb 4d": {"electrons_per_atom": 4.1, "centre_eV": -2.48, "lower_mark_eV": -4.9, "upper_mark_eV": -0.6}, "Ru 4d": {"electrons_per_atom": 7.2, "centre_eV": -2.58, "lower_mark_eV": -4.8, "upper_mark_eV": -0.7}, "Ir 5d": {"electrons_per_atom": 7.8, "centre_eV": -3.58, "lower_mark_eV": -5.2, "upper_mark_eV": -1.1}}, "states_at_the_fermi_level_per_eV_per_atom": 0.61, "mean_states_per_eV_per_atom_in_ranges_from_the_fermi_level": {"−1.5 to 0 eV": 1.15, "−0.3 to 0 eV": 0.82, "0 to 0.3 eV": 0.51, "0 to 1.5 eV": 0.74}, "shares_at_the_fermi_level_percent": {"Ru 4d": 48, "Nb 4d": 28, "Ir 5d": 10, "the rest": 14}, "states_at_the_fermi_level_per_eV_per_atom_of_its_element": {"Nb 4d": 0.38, "Ru 4d": 0.66, "Ir 5d": 0.54}}, "ground_state": {"method": "r²SCAN", "program": "our DFT code", "energy_above_hull_meV_per_atom": 78, "magnetic_order": "none"}, "notes_on_the_results": {"notes": ["Within 1.5 eV of the Fermi level the density of states, per eV and atom and averaged over about 0.1 eV, is highest (1.61) at the lower end of that range. Within 1.5 eV of the Fermi level it is lowest (0.48) at +0.25 eV."]}, "run_times": {"this_property": ["Our DFT code, r²SCAN single point with density of states (9 atoms, 10×10×10 k-mesh, 18×18×18 k-mesh for the density of states): 64 s on 16 vCPUs (Intel Xeon)."]}}